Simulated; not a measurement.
{"formula": "La3CuAg2In3", "space_group": "P-62m", "property": "optical response and colour of a metal", "method": {"name": "r²SCAN", "program": "dft", "known_error": "In our tests on 21 metals, its reflectance near 633 nm missed the measured one by 4 percentage points in the median, but by 19 to 28 in copper, TiN and AuAl₂, and in an earlier test by 38 in VN."}, "notes": ["The spectrum is that of independent particles, without local fields or spin–orbit coupling. The free electrons' damping isn't calculated, but taken as 0.1 eV. The transitions between bands are smeared by 0.1 eV, and their lifetimes, which would smooth peaks and dips, are left out.", "A reflectance is a flat surface's at normal incidence, and the colour is that of its mirror reflection in daylight. They and ε are means over polarisations. The film is free-standing and has that mean ε, and the sunlight is AM1.5G. The sphere is far smaller than the wavelength, and a value for a range is a mean over photon energy.", "r²SCAN puts the filled d bands of Ag too high, so any transitions from them begin too low, in a true metal by some tenths of an eV. r²SCAN misplaces the f levels of La, so the transitions from or to them are unreliable.", "The lowest plasmon is taken as the first energy at which ε₁ rises through zero with an ε₂ under 2, or under 5 if that zero is sharp. The strongest peak of energy loss can lie far higher. Over 8 eV ε₁ often grazes zero, so the plasmon can be many eV wide, and another zero could have counted. Its energy hasn't been tested against measurement."], "structure": {"cell": {"a": 7.774, "c": 4.326}, "sites": [["La", "3f", 0.4074, 0, 0], ["Cu", "1a", 0, 0, 0], ["Ag", "2d", "1/3", "2/3", 0.5], ["In", "3g", 0.7653, 0, 0.5]], "relaxed_in": "r²SCAN", "starting_structure": "a calculated one from the Open Quantum Materials Database"}, "values": {"unscreened_plasma_energy_of_free_electrons_eV": 2.46, "least_unscreened_plasma_energy_over_polarisations_eV": 1.92, "polarisation_of_plasmon_and_onset": "along c", "lowest_plasmon_eV": 11.48, "interband_onset_eV": null, "reflectance_percent": {"450 nm": 50, "550 nm": 58, "633 nm": 58, "650 nm": 59}, "permittivity_at_633_nm": {"ε1": -3.9, "ε2": 22}, "interband_ε2": {"0.5 eV": 51, "0.75 eV": 44, "1 eV": 43, "1.25 eV": 33, "1.5 eV": 24, "2 eV": 21, "3 eV": 11, "5 eV": 5.7}, "plasmonic_quality_−ε1/ε2_at_633_nm": 0.18, "colour_CIELAB": {"L*": 80, "a*": -1, "b*": 6, "C*": 6}, "sunlight_absorbed_by_an_opaque_piece_percent": 42, "daylight_through_a_10_nm_film_percent": 24, "width_of_hyperbolic_range_eV": 0.0, "absorption_of_a_small_sphere_in_water_um2_per_um3": {"400 to 700 nm": 19, "700 to 1350 nm": 4.9}, "mean_interband_ε2_from_800_to_2500_nm": 39}, "ground_state": {"method": "r²SCAN", "program": "dft", "energy_above_hull_meV_per_atom": 15, "magnetic_order": "none"}, "notes_on_the_results": {"notes": ["The free electrons' plasma energy is 2.46 eV (1.9 across c and 3.3 along c). The plasmon is given for light polarised along c, where the crystal conducts best. That polarisation's ε₁ first rises through zero at 0.84 eV, but with an ε₂ of 33 that is too damped to count as a plasmon. The lowest zero that is sharp, or has little loss, is the plasmon at 11.48 eV.", "For light polarised along c, the ε₂ of the transitions between bands is already over 1 at 0.3 eV, the lowest energy that is looked at, so no onset is given. A clear window, in which it stays under 1 just above the plasmon, is looked for only where the plasmon lies under 5 eV.", "At 633 nm, depending on the polarisation, it reflects 60% across c and 55% along c, a contrast of 5 points.", "The absorption of a small sphere of it in water has no strong, clear peak between 0.5 and 5 eV, but rises to 94 μm² per μm³ by 5 eV. The sphere's plasmon needs ε₁ near −3.5 and a small ε₂.", "From 2.48 eV to 3.42 eV, ε₁ is negative for one polarisation and positive for another, and that is the widest of several such stretches. But to count as hyperbolic it has to be larger in size than ε₂ in both, and no such range is 0.05 eV wide. Within that stretch it comes nearest at 2.84 eV, where ε is −4.0 + 10i across c and 2.9 + 11i along c."]}, "run_times": {"this_property": ["r²SCAN single point with independent-particle optics (9 atoms, 360 k-points, 165 bands, k·p interpolation between the k-points): 2.1 min on 4 vCPUs (AMD EPYC)."]}}